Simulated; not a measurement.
{"formula": "TlFeW2O8", "space_group": "P-3m1", "property": "magnetic ground state among collinear orders", "method": {"name": "r²SCAN+U (U = 2.5 eV on Fe and 3 eV on W)", "program": "dft", "known_error": "On oxides and halides with a U in our tests, it told rightly whether a magnet has a net moment or is an antiferromagnet in 158 of 184, missed measured ordered moments by 0.3 μB on average, and gave an order to 10 of 11 that really have none. Its competing phases and elements may have used any of our builds. Put on one zero, their energies agreed within 0.13 meV per atom in nine of ten, but about one magnetic run in fifty ended in another state."}, "notes": ["The moments are spins alone, and a site's is that within a sphere whose radius is about 0.4 of its atom's shortest bond.", "A label such as O2 counts that element's sites, in the structure's order.", "The values with spin–orbit coupling rest on a further run, with no atom moved and the spins started along c. All the others leave it out.", "In our tests on oxides, the gap in r²SCAN with a U missed measured ones by 0.5 eV on average, and was about as often too wide as too narrow.", "The nearest spins form triangles, whose three spins can't all be opposed. So a non-collinear order, which this search leaves out, may be lower."], "caution": "Some of these results are doubtful; see the notes after them.", "values": {"magnetic_order": "antiferromagnetic", "kind_of_order_is_decided_in_this_method": true, "net_moment_μB_per_formula_unit": 0.0, "site_moments_μB": {"Fe": [4.07, -4.07], "O2": [0.06, -0.06]}, "with_spin_orbit": {"sizes_of_spin_moments_μB": {"Fe": 4.07}}, "without_it_on_the_same_k_points": {"sizes_of_spin_moments_μB": {"Fe": 4.07}}, "list_of_orders": [{"order": "the ground state's order (spins opposed in 2/3 of the Fe–Fe pairs at 5.73 Å and all at 7.35 Å)", "energy_meV_per_magnetic_atom": -1.3}, {"order": "spins opposed in 2/3 of the Fe–Fe pairs at 5.73 Å and none at 7.35 Å", "energy_meV_per_magnetic_atom": -1.2}, {"order": "spins opposed in none of the Fe–Fe pairs at 5.73 Å and all at 7.35 Å", "energy_meV_per_magnetic_atom": 0.0}, {"order": "parallel spins", "energy_meV_per_magnetic_atom": 0}]}, "structure": {"cell": {"a": 5.728, "c": 7.349}, "sites": [["Tl", "1a", 0, 0, 0], ["Fe", "1b", 0, 0, 0.5], ["W", "2d", "1/3", "2/3", 0.2626], ["O", "2d", "1/3", "2/3", 0.0257], ["O", "6i", 0.1621, 0.8379, 0.3392]], "relaxed_in": "r²SCAN+U (U = 2.5 eV on Fe and 3 eV on W)", "starting_structure": "a calculated one from the Open Quantum Materials Database"}, "ground_state": {"method": "r²SCAN+U", "program": "dft", "energy_above_hull_meV_per_atom": 45}, "notes_on_the_results": {"notes": ["By their coarse meshes of k-points, the list's energies can be several meV off.", "Spins are opposed in 2/3 of the Fe–Fe pairs at 5.73 Å and in all at 7.35 Å. The spins form alternating (011) layers, 4.1 Å apart.", "This is the lowest state found from five collinear starts. The list's distances and energies, per Fe, are from rougher runs with fewer k-points, on the structure relaxed from parallel spins. With the full k-points, and relaxed only where that promised a gain, this state lies 1.2 meV per Fe below parallel spins. Relaxing this order promised next to no gain, so its structure is the one to which the parallel start relaxed. The list leaves out the state without moments, which lies at +3112."]}}